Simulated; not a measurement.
{"formula": "RbCoF3", "space_group": "Pm-3m", "property": "the phonon spectrum, its stability, and the vibrational entropy and zero-point energy", "method": {"name": "harmonic phonons, starting from the crystal as relaxed in r²SCAN+U (U = 2.3 eV on Co)", "program": "dft", "settings": {"functional": "r2SCAN+U"}, "run_in": "r²SCAN+U", "as_run": ["Harmonic phonons with r²SCAN+U, by frozen waves at 8 distinct wavevectors, interpolated by phonopy from a superlattice that is at least 14 Å across. With its moments it has less symmetry than is printed, which can split modes. No Born charges could be had, so the LO–TO splitting is left out near Γ, and the top of each band of modes may be too low."], "by_quantity": ["standard entropy: r²SCAN+U, harmonic, at 298 K", "heat capacity: r²SCAN+U, harmonic, at constant volume, at 298 K", "highest phonon at Γ without LO–TO splitting: r²SCAN+U, harmonic"], "in_general": "Force constants come from frozen waves, after relaxing the crystal again if the functional is another, and the LO–TO splitting from Born charges. Anharmonicity is left out, so a structure that heat keeps stable can have imaginary modes. Soft modes depend strongly on the cell, and therefore on the functional. Nine in ten simple crystals' entropies lie within 6% of measured ones (76 tests; CRC Handbook; Robie and Hemingway, 1995). The DFT code gives the forces and Born charges. Our own scripts find the force constants and frequencies at the calculated wavevectors. phonopy interpolates between them, and the scripts sum over its modes.", "caveats": ["Those differ slightly, which adds to the error of any difference between the runs, and can by itself fail a check."]}, "structure": {"cell": {"a": 4.123}, "sites": [["Rb", "1a", 0, 0, 0], ["Co", "1b", 0.5, 0.5, 0.5], ["F", "3c", 0, 0.5, 0.5]], "relaxed_in": "r²SCAN+U (U = 2.3 eV on Co)", "starting_structure": "a calculated one from the Materials Cloud three-dimensional crystals database, as copied in the data set Massive Atomic Diversity"}, "values": {"has_no_imaginary_phonon_by_r²SCAN+U": true, "lowest_optical_phonon_at_Γ_(negative_if_imaginary)_by_r²SCAN+U_in_cm⁻¹": 124, "highest_phonon_at_Γ_without_the_LO_shift_by_r²SCAN+U_in_cm⁻¹": 393, "lowest_phonon_among_the_waves_that_double_the_cell_(negative_if_imaginary)_by_r²SCAN+U_in_cm⁻¹": 89, "most_imaginary_phonon_(negative_or_0_if_there_is_none)_by_r²SCAN+U_in_cm⁻¹": 0, "top_of_the_phonon_spectrum_by_r²SCAN+U_in_cm⁻¹": 500, "mean_phonon_frequency_by_r²SCAN+U_in_cm⁻¹": 217, "ratio_of_the_lowest_phonon_gap's_upper_edge_to_its_lower_(1_if_there_is_no_gap)_by_r²SCAN+U": 1, "zero-point_energy_by_r²SCAN+U_in_meV_per_atom": 40.3, "vibrational_entropy_at_298_K_by_r²SCAN+U_in_J/(K·mol_of_atoms)": 28.3, "harmonic_heat_capacity_at_298_K_by_r²SCAN+U_in_J/(K·mol_of_atoms)": 22.4}, "notes_on_the_results": {"notes": ["Harmonic phonons with r²SCAN+U, by frozen waves at 8 distinct wavevectors, interpolated by phonopy from a superlattice that is at least 14 Å across. With its moments it has less symmetry than is printed, which can split modes. No Born charges could be had, so the LO–TO splitting is left out near Γ, and the top of each band of modes may be too low.", "Stability: no mode is imaginary at the wavevectors that were calculated, and the interpolation finds none between them, though it can miss a weak instability to a uniform strain.", "At Γ the optical modes are at 124 (×2), 128, 186 (×2), 207, 213, 234 (×2), 386 and 393 (×2) cm⁻¹. The whole spectrum's top is 500 cm⁻¹.", "On the zone's boundary, where a wave doubles the cell, the lowest mode at each point is 89 cm⁻¹ at X, 94 cm⁻¹ at M and 104 cm⁻¹ at R. The softest has 97% of its kinetic energy on Rb, and moves the atoms mostly across the wavevector. Rb moves furthest.", "The spectrum has no gap wider than 6 cm⁻¹.", "The mean frequency is 217 cm⁻¹. By element it is 103 for Rb, 218 for Co and 254 for F. At 298 K the root-mean-square displacement along one axis is 0.101 Å for Rb, 0.073 Å for Co and 0.105 Å for F.", "The zero-point energy is 40.3 meV per atom, and the vibrational free energy, with it, is −2 meV per atom at 298 K, −119 at 600 K and −333 at 1000 K. At 298 K the entropy is 28.3 and the heat capacity at constant volume 22.4 J/(K·mol of atoms), which is 90% of 3R. These leave out anharmonicity, thermal expansion and the spins' part.", "Dispersion: every mode's frequency in cm⁻¹ along three lines from Γ, in the reciprocal axes of the conventional cell, up to the wave that doubles the primitive cell. A point with * is interpolated. The moments make some equivalent directions unlike. Each line is only one of those, and its indices don't say how it lies beside the spins' layers.", "Along (ζ, 0, 0), ζ = 0: 0 (×3), 124 (×2), 128, 186 (×2), 207, 213, 234 (×2), 386, 393 (×2); ζ = 1/8*: 30, 31, 52, 126 (×2), 137, 187, 188, 206, 219, 234, 249, 387, 394, 402; ζ = 1/4*: 55, 58, 91, 123, 128, 162, 189, 192, 205, 220, 231, 281, 387, 394, 422; ζ = 3/8*: 76, 79, 113, 117, 122, 184, 190, 195, 202, 217, 227, 308, 386, 393, 427; ζ = 1/2: 89, 91, 108, 114, 122, 192, 192, 195, 199, 215, 225, 323, 386, 391, 421.", "Along (ζ, ζ, 0), ζ = 0: as above; ζ = 1/8*: 42, 45, 72, 129, 135, 139, 186, 193, 203, 226, 238, 259, 381, 391, 421; ζ = 1/4: 71, 75, 108, 123, 154, 162, 181, 196, 209, 217, 248, 290, 346, 388, 469; ζ = 3/8*: 91, 92, 105, 127, 145, 184, 187, 194, 202, 237, 264, 290, 302, 385, 475; ζ = 1/2: 94, 99, 100, 131, 144, 191, 195, 197, 198, 267, 267, 276, 279, 386, 469.", "Along (ζ, ζ, ζ), ζ = 0: as above; ζ = 1/8*: 53 (×2), 86, 139, 141 (×2), 192 (×2), 198, 240 (×2), 266, 384 (×2), 436; ζ = 1/4*: 82 (×2), 106, 156 (×2), 172, 175, 206 (×2), 239 (×2), 283, 349 (×2), 483; ζ = 3/8*: 99 (×2), 105, 140, 142 (×2), 228, 232 (×2), 240 (×2), 254, 302 (×2), 488; ζ = 1/2: 104 (×2), 108, 125, 128 (×2), 240 (×2), 245, 246, 260 (×2), 276 (×2), 500."]}, "run_times": {"this_calculation": ["r²SCAN+U single point, 12 runs (10 atoms, 4×4×4 k-mesh, spin-polarised): 6 to 58 s each on 4 vCPUs, summing to 5.5 min.", "r²SCAN+U single point, 30 runs (spin-polarised): from 9 s (20 atoms, 32 k-points) to 48 s (40 atoms, 16 k-points) on 16 vCPUs, summing to 12 min.", "PBEsol+U single point (10 atoms, 4×4×4 k-mesh, spin-polarised): 19 s on 4 vCPUs (Intel Xeon).", "PBEsol+U search for the lowest filling of the orbitals, 3 runs (10 atoms, 16 k-points, spin-polarised, light settings): 10 to 28 s each on 4 vCPUs, summing to 60 s.", "PBEsol+U single point, 7 runs (10 atoms, spin-polarised): from 6 s to 39 s (both of those: 4×4×4 k-mesh) on 4 vCPUs, summing to 2.1 min.", "PBEsol+U relaxation (10 atoms, 4×4×4 k-mesh, spin-polarised, 6 steps): 14 s on 4 vCPUs (AMD EPYC).", "PBEsol+U relaxation, 2 runs (10 atoms, spin-polarised): 6 s (4×4×4 k-mesh, 4 steps) and 7 s (300 k-points, 2 steps) on 16 vCPUs (AMD EPYC).", "PBEsol+U single point with band energies, 2 runs (10 atoms, 300 k-points, spin-polarised): 8 s (bands at 43 k-points) and 84 s (bands at 134 k-points) on 16 vCPUs.", "PBEsol+U single point with band energies (10 atoms, 300 k-points, bands at 11 k-points, spin-polarised): 39 s on 4 vCPUs (Intel Xeon).", "PBEsol+U DFPT permittivity and Born charges with their ground state (10 atoms, 4×4×4 k-mesh, spin-polarised): 51 s on 16 vCPUs (AMD EPYC).", "phonopy, phonon spectrum and thermal properties from given force constants (5 atoms): 2 s on 4 vCPUs (Intel Xeon).", "phonopy, phonon dispersion from given force constants (5 atoms): 2 s on 4 vCPUs (Intel Xeon).", "Together these used 4.5 vCPU-hours."]}}